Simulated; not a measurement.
{"formula": "Ag2ZnSiTe4", "space_group": "I-4", "property": "lattice thermal conductivity", "of": {"temperature_K": 600}, "method": {"name": "the phonons' Boltzmann equation with three-phonon, four-phonon and isotope scattering, and wave-like tunnelling between branches, on forces from r²SCAN+rVV10", "program": "The DFT code, phono3py 4.13 and FourPhonon 1.3, with our own scripts for the force constants", "known_error": "In our tests near 300 K, some in PBEsol, crystals that were too anharmonic for this method or had imaginary modes came out at 0.3 to 4 times the measured value."}, "notes": ["The crystal is taken as perfectly ordered, and any mixing of its elements on one kind of site, as in a solid solution, would usually lower the conductivity, and greatly if their masses differ widely.", "An element's sites are numbered in the order in which the structure lists them.", "Wavevectors q are in the reciprocal axes of the conventional cell.", "The values leave out spin–orbit coupling.", "The remaining notes are on the crystal's structure and ground state.", "r²SCAN+rVV10 puts Cu's and Ag's filled d levels too high, so such a compound's gap is typically 0.6 to 1.1 eV too narrow, and can close.", "With spin–orbit coupling a gap in r²SCAN+rVV10 is usually too narrow, so it needn't be nearer the real one than the gap without."], "caution": "Some of these results are doubtful; see the notes after them.", "structure": {"cell": {"a": 6.303, "c": 11.816}, "sites": [["Ag", "2a", 0, 0, 0], ["Ag", "2c", 0, 0.5, 0.25], ["Zn", "2b", 0, 0, 0.5], ["Si", "2d", 0, 0.5, 0.75], ["Te", "8g", 0.2243, 0.2593, 0.6269]], "relaxed_in": "r²SCAN+rVV10", "starting_structure": "a calculated one, made by putting other elements into a structure from the Materials Project or the Crystallography Open Database and relaxing it with the learned potential PET-OMat"}, "values": {"conductivity_W_per_m_K": null}, "ground_state": {"method": "r²SCAN+rVV10", "program": "dft", "energy_above_hull_meV_per_atom": 1, "magnetic_order": "none"}, "notes_on_the_results": {"notes": ["The conductivity isn't settled, since in displacements as large as thermal motion's at 600 K the cubic forces are 31.9% of the harmonic ones, and we trust force constants of the lattice at rest only up to 30%. The fitted force constants give no imaginary phonon.", "Its phonons' widths are on average 9.4% of their frequencies, where we trust this perturbation theory only up to 8%. Without four-phonon scattering, whose calculated rates are unsure once they are so high, the mean width would be 5.7%. The solution itself came to 0.54 W/(m K), as a mean over directions. That and the figures below may be far off, and count as no values. In our tests, crystals that were too anharmonic mostly came out at 0.4 to 0.9 times their measured conductivities, but CuI at 4 times. The force constants were fitted to the forces in 178 randomly displaced supercells, with Born charges found by perturbation theory with r²SCAN.", "By direction, the solution came to 0.56 W/(m K) in the plane of a and b, and 0.50 along c.", "The heat capacity is 1.39 MJ/(m³ K). In displacements as large as classical thermal motion's, the cubic forces are 32% of the harmonic ones. The strongest bonds set that figure, which says little of a loosely held atom. Over all the modes, most of which carry little heat, the phonons' widths are on average 9.4% of their frequencies, and would be 5.7% without four-phonon scattering. Four-phonon collisions make 37% of the scattering of those that carry the heat.", "Half of the heat is carried by phonons below 20 cm⁻¹, and nine tenths below 81, in a spectrum that reaches 353 and whose widest gap runs from 186 to 331. Half is carried by free paths of over 16 nm, in modes that hold 0.51% of the heat capacity. Half is carried by phonons that are faster than 1.5 km/s, and half by those that live longer than 10 ps. These medians follow whichever modes still carry the heat, so more scattering can raise them.", "By frequency, in steps of 10 cm⁻¹ from zero, the shares of the heat are 16, 34, 13, 11, 6, 3, 3, 3, 4 and 2%, with 4% above 100. By branch, counted from the lowest at each wavevector, the first 6 carry 31, 23, 12, 3, 11 and 4%, and the other 18 together 17%.", "These are the 8 modes with the largest shares of the heat on this mesh of 1,210 wavevectors, each with its number of equivalent wavevectors, its frequency, speed and lifetime, and their joint share: branch 2 at q = (1/11, 0, 0), ×4, 10 cm⁻¹, 1.9 km/s, 57 ps, 5.1%; branch 1 at q = (1/11, 0, 1/5), ×8, 9 cm⁻¹, 1.3 km/s, 61 ps, 4.7%; branch 3 at q = (0, 0, 1/5), ×2, 18 cm⁻¹, 3.1 km/s, 29 ps, 4.3%; branch 3 at q = (1/11, 0, 0), ×4, 16 cm⁻¹, 3.4 km/s, 13 ps, 3.7%; branch 1 at q = (1/11, 0, 0), ×4, 9 cm⁻¹, 1.8 km/s, 41 ps, 3.2%; branch 2 at q = (1/11, 0, 1/5), ×8, 15 cm⁻¹, 1.8 km/s, 20 ps, 3.1%; branch 1 at q = (1/11, 1/11, 0), ×4, 10 cm⁻¹, 1.4 km/s, 66 ps, 2.7%; branch 1 at q = (1/11, 1/11, 1/5), ×8, 12 cm⁻¹, 1.3 km/s, 35 ps, 2.6%. The modes nearest Γ also stand for the longer waves that the mesh misses, so their shares, and those of the lowest frequencies, depend on the mesh. The four-phonon rates are sampled at random, so the lifetime and share of a mode that is scattered mostly that way can be far off.", "It would be 62% higher without four-phonon scattering, the same with one isotope of each element, and the same by relaxation times, which treat every collision as resisting the flow. Tunnelling between modes gives 25% of it, or 0.13 W/(m K), which is left out of the shares of the heat above. Our own correction for the longest sound waves, which phono3py's mesh samples poorly, gives 11% of the conductivity. In grains of 100 nm, whose walls scatter every phonon, it is 0.45 W/(m K), or 83% as much. Of the heat in those grains, tunnelling aside, half is carried below 27 cm⁻¹ and nine tenths below 86, and the lowest three branches carry 58%. With the bulk crystal's tunnelling, the conductivity within such a grain is 0.47 W/(m K) along a, 0.47 along b and 0.41 along c. Tunnelling isn't calculated again for the mean values without four-phonon scattering, with one isotope of each element and in grains, but is held at 0.13 W/(m K).", "By the fitted force constants, the lowest optical mode at Γ is 25 cm⁻¹, moving the atoms mostly perpendicular to c, with 52% of its kinetic energy on Ag (30% on Ag2 and 22% on Ag1) and 43% on Te; and the lowest mode of the waves that double the cell, at the zone-boundary point q = (0, 0, 1), is 26 cm⁻¹, with 56% of its kinetic energy on Ag (34% on Ag2 and 22% on Ag1) and 44% on Te. Under 40 cm⁻¹ the fit can be off by tens of cm⁻¹, and can hide a weak instability.", "At 600 K its phonons are strongly damped. Heat then also shifts their frequencies, which is left out, and can change the value by a third or more.", "A separate calculation of its harmonic spectrum, by frozen waves, found no imaginary mode at its own wavevectors."]}, "run_times": {"this_property": ["Drawing of randomly displaced supercells: 1 s on 4 vCPUs (Intel Xeon).", "r²SCAN+rVV10 single point, 162 runs: from 9 s (24 atoms, 12 k-points) to 28 s (40 atoms, 16 k-points) on 16 vCPUs (AMD EPYC), summing to 34 min.", "r²SCAN+rVV10 single point, 20 runs (24 atoms, 9 k-points): 18 to 28 s each on 4 vCPUs (AMD EPYC), summing to 8.2 min.", "r²SCAN DFPT permittivity and Born charges with their ground state (8 atoms, 5×5×5 k-mesh, 7×7×7 k-mesh for the density and further k-points of its own for the field's response): 6.0 min on 4 vCPUs (Intel Xeon Platinum 8488C).", "phono3py and FourPhonon, phonon Boltzmann transport with three-phonon scattering and randomly sampled four-phonon processes, after a fit of force constants to given forces (8 atoms, 1,210 three-phonon q-points): 2.9 min on 16 vCPUs (AMD EPYC).", "Together these used 11 vCPU-hours."]}}